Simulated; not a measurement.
{"formula": "Ca2MnRh2", "space_group": "Immm", "property": "orbital make-up of the electronic states", "method": {"name": "r²SCAN, with Löwdin's projections of the states", "program": "our DFT code", "known_error": "In our tests on 61 crystals, our DFT code and VASP agreed within 0.05 eV on a centre and 1 point on a share nine times in ten, but another choice of orbitals often changes a share by 10 to 60% of itself, and typically moves a centre by 0.1 eV, or by 0.3 for an early metal's d and 0.7 for a metal's p."}, "notes": ["Our DFT code projects the states on free atoms' orbitals, made orthogonal by Löwdin's method, and our own script averages over energy, so counts and shares are approximate.", "A shell's centre is the mean energy of the middle 80% of its filled states, over all its element's atoms, and its marks are the means around their 10% and 90% points. Its count includes its share of the bonds, so a formally empty shell has one too.", "Energies are from the Fermi level, and states are counted down to −12 eV. A shell may have gaps between its marks, so its centre is a mean and needn't be a level. Weight in a distant band can pull a mark far out, and the centre too.", "Densities of states are of both spins, and are converged to about 5%, except beside narrow peaks and in dips. Those at the Fermi level are averaged over about 0.1 eV, so beside a steep edge they take in its tail.", "The rest of the states lies in shells that aren't named, such as most elements' outer s, or in no orbital, as between the atoms. Most metals' empty p shells aren't projected on, so their neighbours' counts and shares take in part of that weight.", "The empty d shell of Ca is projected on for the shares, and not for the counts.", "The d shell of Ca is wide enough to take in part of the neighbours' states, so its weight at the Fermi level can be too high.", "The remaining notes are on the crystal's structure and ground state.", "r²SCAN can give a metal moments that are too large, or that the real one lacks, and can choose the wrong order."], "values": {"filled_shells": {"Mn 3d": {"electrons_per_atom": 5.5, "centre_eV": -3.15, "lower_mark_eV": -3.9, "upper_mark_eV": -1.2}, "Rh 4d": {"electrons_per_atom": 8.8, "centre_eV": -1.99, "lower_mark_eV": -3.4, "upper_mark_eV": -0.8}}, "states_at_the_fermi_level_per_eV_per_atom": 0.41, "mean_states_per_eV_per_atom_in_ranges_from_the_fermi_level": {"−1.5 to 0 eV": 0.97, "−0.3 to 0 eV": 0.48, "0 to 0.3 eV": 0.44, "0 to 1.5 eV": 0.57}, "shares_at_the_fermi_level_percent": {"Rh 4d": 35, "Ca 3d": 21, "Mn 3d": 11, "the rest": 34}, "states_at_the_fermi_level_per_eV_per_atom_of_its_element": {"Ca 3d": 0.21, "Mn 3d": 0.21, "Rh 4d": 0.36}}, "structure": {"cell": {"a": 4.083, "b": 5.694, "c": 8.862}, "sites": [["Ca", "4i", 0, 0, 0.2979], ["Mn", "2b", 0, 0.5, 0.5], ["Rh", "4g", 0, 0.2643, 0]], "relaxed_in": "r²SCAN", "starting_structure": "a calculated one from the Alexandria database"}, "ground_state": {"method": "r²SCAN", "program": "our DFT code", "energy_above_hull_meV_per_atom": 0, "magnetic_order": "antiferromagnetic"}, "notes_on_the_results": {"notes": ["Within 1.5 eV of the Fermi level the density of states, per eV and atom and averaged over about 0.1 eV, is highest (2.10) at −1.45 eV. It stays above half of that from −2.93 to −1.18 eV, which reaches beyond those 1.5 eV. Within 1.5 eV of the Fermi level it is lowest (0.40) at +0.05 eV."]}, "run_times": {"this_property": ["Our DFT code, r²SCAN single point with density of states, 2 runs (10 atoms, 294 k-points, 1,690-point k-mesh for the density of states, spin-polarised): 97 s to 1.8 min each on 16 vCPUs (AMD EPYC).", "Of these, the runs added for the analysis of the shells (methods run: r²SCAN) used 29 vCPU-minutes.", "Of these, the runs added for the analysis of the Fermi level (methods run: r²SCAN) used 26 vCPU-minutes.", "A calculation may also rest on runs that weren't added for it."]}}